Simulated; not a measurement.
{"material": "P-62m Pd₂Si(0001) on I4₁/amd Sn(100)", "family": "joints between two conductors", "design": {"substrate": "Sn", "film": "Pd2Si", "fit": 1}, "method": "One abrupt interface between two stoichiometric slabs in vacuum, at 0 K, with the film strained to the substrate. Indices are on the axes of each space group's standard setting. Each crystal was relaxed beforehand in r²SCAN+rVV10 in VASP. The learned potential PET-MAD ranked its faces and endings, and with D3 chose the arrangement, and but for magnetic metals and some other magnets set the film's thinning and inner displacements and each slab's far face, which DFT holds as they are. r²SCAN+rVV10 in our DFT code (PAW, 480 eV, dipole correction) relaxed up to 6 Å on each side of the interface, and the same atoms of each slab alone, for up to three pairs of endings. The values are those of the pair with the highest work of separation less the cost of its two cuts, which is the potential's less what the bare slabs gain in DFT.", "check_against_measurements": {"summary": "The works were compared with published values for 30 pairs. The 6 pairs of solid elements, whose values rest on estimated surface energies, were 0.27 J/m² off (root mean square), but the 24 of a metal on a carbide, nitride or boride, mostly measured as liquid drops and then raised by 28% (the median by which the solid metals' calculated surface energies exceed their liquids' measured surface tensions), were 1.3 J/m² too high on average, and their differences hardly beat predicting none (1.15 against 1.26 J/m²). The work functions of 41 faces, nearly all of elements, were 0.31 eV off, and 0.11 eV too low on average. Works between other compounds, and the distance, are unchecked. About a fifth of the library was added after this comparison: most of its magnets, ordered alloys and semimetals, every crystal of over 24 atoms, and those with Pr, Nd or a noble gas.", "properties": {"work of separation": {"bar": "missed, with an error in a change of 1.18 J/m², against a bar of 0.45 and 1.44 for predicting no change", "least_change_taken_as_resolved": "1.45 J/m²"}, "contact potential": {"bar": "missed, with an error in a change of 0.41 eV, against a bar of 0.30 and 0.82 for predicting no change", "least_change_taken_as_resolved": "0.45 eV"}}}, "warnings": ["Nothing tests how far the two crystals would react in time, or whether this interface could be grown. Other faces, endings or oxygen contents can give very different values."], "substrate": {"formula": "Sn", "space_group": "I4_1/amd", "lattice_lengths_A": [5.836, 5.836, 3.185], "face": "(100)", "cells_in_the_ending": 1, "outer_planes_before_relaxing": "Sn₂, Sn₂ at 2.9 Å", "bare_work_function_eV": 4.07}, "film": {"formula": "Pd2Si", "space_group": "P-62m", "lattice_lengths_A": [6.466, 6.466, 3.492], "face": "(0001)", "cells_in_the_ending": 1, "outer_planes_before_relaxing": "Pd₃Si, Pd₃Si₂ at 1.7 Å", "on_the_relaxed_bare_face": "each element's outermost atom lies at a depth of 0.0 Å for Si and 0.1 Å for Pd", "note": "The lattice lengths are the unstrained crystal's, and the bare levels the strained film's.", "bare_work_function_eV": 4.68}, "fit": "1 cell of Pd₂Si(0001) on 2 of Sn(100), with [11-20] along [001], in 37.2 Å² and 52 atoms; the film is strained by +4.2% and −1.5% in the plane and −2.2% along its normal", "values": {"work_of_separation_J_per_m2": 2.06, "shortest_distance_across_A": 2.7, "contact_potential_eV": 0.6}, "standard_errors": {}, "definitions": {"work_of_separation_J_per_m2": "The energy to part the interface into two relaxed slabs, with the film still strained.", "shortest_distance_across_A": "The shortest distance between an atom of the substrate and one of the film.", "contact_potential_eV": "The film's work function less the substrate's, on the bare faces that join."}, "search": ["the learned potential PET-MAD, with D3's dispersion, relaxed 32 placings of 2 pairs of endings, and has a work of separation of 2.20 J/m² for this one", "Sn ends, before relaxing and in one cell of its face, in Sn₂, Sn₂ at 2.9 Å", "Pd₂Si ends, before relaxing and in one cell of its face, in Pd₃Si, Pd₃Si₂ at 1.7 Å"], "other_endings": ["in the same DFT with Pd₂Si ending in Pd₃Si₂, Pd₃Si at 1.7 Å, which ranks 0.17 J/m² behind: contact potential +0.46 eV and work of separation 1.88 J/m², with a bare work function of 4.54 eV for Pd₂Si and Pd–Sn nearest across (its joined cell's furthest atom, of Si, moved 0.47 Å)"], "bonding": "shortest distance across 2.70 Å (Pd–Sn, the film's atom first); contacts within 1.17 times their covalent radii and 0.7 Å of both atoms' shortest: Pd–Sn 21.5 per nm² at 2.70–2.81 Å, Si–Sn 5.4 per nm² at 2.84 Å", "structure": {"cell_A": [[-6.371, 0.0, 0.0], [-3.185, -5.836, 0.0], [0.0, 0.0, 35.84]], "symbols": "Sn Sn Sn Sn Sn Sn Sn Sn Sn Sn Sn Sn Sn Sn Sn Sn Pd Pd Pd Si Si Pd Pd Pd Si Pd Pd Pd Si Si Pd Pd Pd Si Pd Pd Pd Si Si Pd Pd Pd Si Pd Pd Pd Si Si Pd Pd Pd Si", "substrate_atoms": 16, "positions_from_the_learned_potential_A": [[-3.62, -2.91, 6.62], [-6.81, -5.83, 6.66], [-2.24, -0.0, 9.38], [-4.95, -2.92, 9.36], [-3.92, -2.91, 12.32], [-6.58, -5.84, 12.13], [-5.62, -5.83, 14.94], [-4.53, -3.11, 15.26], [-6.81, -2.91, 6.62], [-3.62, -5.83, 6.66], [-5.42, -0.0, 9.38], [-1.76, -2.92, 9.36], [-7.11, -2.93, 12.33], [-0.1, -0.0, 12.4], [-8.64, -5.82, 15.41], [-7.71, -2.71, 15.28], [-8.79, -5.83, 29.22], [-1.87, -1.65, 29.21], [-5.06, -4.18, 29.21], [-7.38, -3.89, 28.92], [-4.2, -1.93, 28.94], [-3.46, -0.0, 27.54], [-2.94, -3.57, 27.51], [-6.12, -2.25, 27.51], [-4.2, -5.83, 27.65], [-8.9, -5.83, 25.85], [-1.86, -1.56, 25.84], [-5.06, -4.28, 25.84], [-7.41, -3.88, 25.78], [-4.22, -1.94, 25.78], [-3.52, -0.01, 24.15], [-2.93, -3.55, 24.15], [-6.1, -2.27, 24.15], [-4.23, -5.83, 24.15], [-8.9, -5.83, 22.44], [-1.87, -1.56, 22.44], [-5.06, -4.27, 22.44], [-7.42, -3.89, 22.44], [-4.23, -1.95, 22.44], [-3.49, -0.0, 20.72], [-2.92, -3.54, 20.76], [-6.11, -2.29, 20.77], [-4.27, -5.83, 20.76], [-8.94, -5.83, 19.15], [-1.84, -1.65, 19.01], [-5.04, -4.18, 19.01], [-7.4, -3.92, 19.07], [-4.21, -1.92, 19.09], [-3.56, -0.01, 17.48], [-2.82, -3.78, 17.27], [-5.97, -2.02, 17.26], [-4.29, -5.83, 17.4]], "relaxed_positions_A": [[-3.62, -2.91, 6.62], [-6.81, -5.83, 6.66], [-2.24, -0.0, 9.38], [-4.95, -2.92, 9.36], [-3.96, -2.93, 12.35], [-6.55, -5.84, 12.14], [-5.66, -5.82, 14.93], [-4.57, -3.15, 15.29], [-6.81, -2.91, 6.62], [-3.62, -5.83, 6.66], [-5.42, -0.0, 9.38], [-1.76, -2.92, 9.36], [-7.15, -2.9, 12.34], [-0.03, 0.0, 12.39], [-8.61, -5.84, 15.44], [-7.75, -2.66, 15.29], [-8.8, -5.83, 29.28], [-1.88, -1.66, 29.27], [-5.06, -4.18, 29.26], [-7.39, -3.9, 28.98], [-4.2, -1.94, 28.99], [-3.46, -0.01, 27.6], [-2.95, -3.58, 27.57], [-6.13, -2.25, 27.57], [-4.21, -5.84, 27.71], [-8.91, -5.83, 25.91], [-1.87, -1.56, 25.9], [-5.06, -4.28, 25.9], [-7.42, -3.89, 25.84], [-4.23, -1.95, 25.84], [-3.52, -0.01, 24.2], [-2.94, -3.55, 24.2], [-6.1, -2.28, 24.2], [-4.24, -5.84, 24.21], [-8.91, -5.84, 22.5], [-1.88, -1.57, 22.5], [-5.06, -4.27, 22.5], [-7.43, -3.89, 22.5], [-4.24, -1.95, 22.5], [-3.49, 0.0, 20.77], [-2.92, -3.56, 20.81], [-6.1, -2.28, 20.81], [-4.26, -5.84, 20.79], [-8.94, -5.84, 19.17], [-1.86, -1.66, 19.05], [-5.04, -4.19, 19.05], [-7.4, -3.91, 19.12], [-4.22, -1.93, 19.13], [-3.55, -0.01, 17.52], [-2.81, -3.8, 17.27], [-5.99, -2.05, 17.29], [-4.28, -5.84, 17.41]], "largest_force_eV_per_A": 0.017}, "run_times": ["structure search with the learned potential PET-MAD and D3 (52 atoms): 82 s on 16 vCPUs (Intel Xeon).", "r²SCAN+rVV10 relaxation of a slab in our DFT code, 5 runs (16 to 52 atoms): 32 to 173 s each on 16 vCPUs (AMD EPYC, Intel Xeon).", "r²SCAN+rVV10 single point of a slab in our DFT code, 5 runs (16 to 52 atoms): 12 to 89 s each on 16 vCPUs (AMD EPYC)."]}